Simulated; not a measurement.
{"formula": "Cs2W3O9(TeO3)", "space_group": "P6_3", "property": "relaxed structure and ground state", "method": {"name": "r²SCAN0", "program": "dft", "in_general": "The crystal is relaxed with density functional theory in a plane-wave PAW code, using r²SCAN0, a hybrid of r²SCAN with a quarter of exact exchange, with spin. DFT starts from a learned potential's guess (PET-MAD or PET-OMat) where that lies near the starting structure, and from the starting structure too where the guess goes far. A few collinear magnetic orders are tried wherever a moment survives, and the relaxation keeps the starting symmetry unless such an order lowers it. All this is at 0 K, for perfectly ordered crystals, without zero-point energy, spin–orbit coupling, a Hubbard U or long-range dispersion forces. Here r²SCAN relaxes each crystal first and searches its magnetic orders. r²SCAN0 then relaxes it again on a coarser k-mesh, and its energy is corrected to the usual mesh by the change that r²SCAN shows between the two. In HSE06, where we tested it, that leaves an error of about 2 meV per atom in an insulator, and up to 20 in a metal. Where both functionals give a crystal no moments and a gap of over 0.15 eV, and r²SCAN shows that the coarser mesh displaces its structure, that is corrected in the same way."}, "values": {"volume_Å3_per_atom": 16.01, "density_g_per_cm3": 6.55, "formation_energy_eV_per_atom": -2.118, "band_gap_eV": 5.12, "least_direct_gap_eV": 5.12, "magnetic_order": "none"}, "structure": {"cell": {"a": 7.29, "c": 12.524}, "sites": [["Cs", "2b", "1/3", "2/3", 0], ["Cs", "2b", "1/3", "2/3", 0.362], ["W", "6c", 0.1462, 0.3384, 0.6668], ["Te", "2a", 0, 0, 0.4325], ["O", "6c", 0.0899, 0.5482, 0.63], ["O", "6c", 0.1218, 0.2481, 0.1748], ["O", "6c", 0.1271, 0.8676, 0.5035], ["O", "6c", 0.1924, 0.387, 0.8015]], "relaxed_in": "r²SCAN0", "starting_structure": "a measured one from the Crystallography Open Database", "before_relaxation": {"space_group": "P6_3", "cell": {"a": 7.328, "c": 12.408}, "sites": [["Cs", "2b", "1/3", "2/3", 0], ["Cs", "2b", "1/3", "2/3", 0.3569], ["W", "6c", 0.1459, 0.3387, 0.6635], ["Te", "2a", 0, 0, 0.4269], ["O", "6c", 0.0883, 0.5483, 0.6253], ["O", "6c", 0.1226, 0.2493, 0.1731], ["O", "6c", 0.1284, 0.8664, 0.4988], ["O", "6c", 0.1942, 0.39, 0.8012]]}}, "measured": ["Measured at an unlisted temperature: a = 7.328 Å and c = 12.408 Å (Zhao et al., Crystal Growth & Design, 2015; COD 4513481). The relaxed volume is 0.1% smaller. In the measured cell, the relaxed fractional coordinates put every atom within 0.04 Å of its measured place."], "notes_on_the_results": {"notes": ["Relaxed Cs₂W₃O₉(TeO₃): space group P6_3, 36 atoms in the primitive cell, 16.01 Å³ per atom, 6.55 g/cm³", "Neighbours: Cs1 has 15 O at 3.05 to 3.69 Å. Cs2 has 15 O (3 at 3.12 and 12 at 3.53 to 3.75 Å) [3 more O at 3.95 Å]. W has 6 O at 1.72 to 2.11 Å [WO₆ octahedron, uneven bonds, angles 80 to 100°]. Te has 3 O at 1.86 Å [TeO₃ trigonal pyramid]. O1 has 2 W at 1.83 and 2.02 Å (139° apart) and 1 Cs at 3.13 Å. O2 has 2 W at 1.82 and 2.02 Å (150° apart) and 2 Cs at 3.43 and 3.53 Å. O3 has 1 Te at 1.86 Å, 1 W at 2.11 Å (Te–O–W 132°) and 3 Cs (1 at 3.12, 1 at 3.66 and 1 at 3.69 Å). O4 has 1 W at 1.72 Å and 3 Cs (1 at 3.05, 1 at 3.73 and 1 at 3.75 Å). The shortest W–W distance is 3.60 Å.", "Formation energy: −2.118 eV per atom, from bcc Cs (space group Im-3m), bcc W (space group Im-3m), trigonal Te (space group P3_121) and O₂ molecules.", "Magnetism: no moments.", "r²SCAN had relaxed the crystal to 16.26 Å³ per atom.", "Band gap (r²SCAN0): 5.12 eV, direct, at Γ. On this structure r²SCAN's gap is 3.28 eV, and direct."]}, "run_times": {"this_calculation": ["The learned potential PET-MAD, first guess at the structure, which DFT may not use (36 atoms): 14 s on 4 vCPUs (Intel Xeon).", "r²SCAN single point, 2 runs (36 atoms, 18 k-points): 36 s and 1.8 min (spin-polarised) on 4 vCPUs (Intel Xeon).", "r²SCAN single point, 2 runs (36 atoms, 75 k-points): 14 to 39 s each on 16 vCPUs.", "r²SCAN relaxation (36 atoms, 18 k-points, 7 steps): 29 s on 16 vCPUs (Intel Xeon).", "r²SCAN0 relaxation (36 atoms, 18 k-points, 8 steps): 2.7 min on 16 vCPUs (AMD EPYC).", "r²SCAN single point with band energies (36 atoms, 32 k-points, bands at 24 k-points): 37 s on 16 vCPUs (Intel Xeon).", "r²SCAN single point with band energies (36 atoms, 32 k-points, bands at 3 k-points): 50 s on 4 vCPUs (Intel Xeon).", "r²SCAN0 single point with band energies (36 atoms, 18 k-points, bands at 1 k-point): 67 s on 16 vCPUs (AMD EPYC).", "Together these used 1.8 vCPU-hours."]}}